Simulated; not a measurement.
{"formula": "Ta4FeAs", "space_group": "P4/mcc", "property": "orbital make-up of the electronic states", "method": {"name": "r²SCAN, with Löwdin's projections of the states", "program": "our DFT code", "known_error": "In our tests on 61 crystals, our DFT code and VASP agreed within 0.05 eV on a centre and 1 point on a share nine times in ten, but another choice of orbitals often changes a share by 10 to 60% of itself, and typically moves a centre by 0.1 eV, or by 0.3 for an early metal's d and 0.7 for a metal's p."}, "notes": ["Our DFT code projects the states on free atoms' orbitals, made orthogonal by Löwdin's method, and our own script averages over energy, so counts and shares are approximate.", "A shell's centre is the mean energy of the middle 80% of its filled states, over all its element's atoms, and its marks are the means around their 10% and 90% points. Its count includes its share of the bonds, so a formally empty shell has one too.", "Energies are from the Fermi level, and states are counted down to −12 eV, or −17 for Ta 5d, As 4s and As 4p. A shell may have gaps between its marks, so its centre is a mean and needn't be a level. Weight in a distant band can pull a mark far out, and the centre too.", "Densities of states are of both spins, and are converged to about 5%, except beside narrow peaks and in dips. Those at the Fermi level are averaged over about 0.1 eV, so beside a steep edge they take in its tail.", "The rest of the states lies in shells that aren't named, such as most elements' outer s, or in no orbital, as between the atoms. Most metals' empty p shells aren't projected on, so their neighbours' counts and shares take in part of that weight.", "These states are calculated without spin–orbit coupling, which would split Ta 5d.", "The remaining notes are on the crystal's structure and ground state.", "r²SCAN puts the magnetic metals Cr, Fe and Co too low in energy beside many of their compounds, so one that has been made can seem unstable, most of all where that element is among its competing phases."], "caution": "The crystal's structure or ground state is in some doubt; see the notes after the results.", "values": {"filled_shells": {"Ta 5d": {"electrons_per_atom": 4.0, "centre_eV": -2.37, "lower_mark_eV": -5.0, "upper_mark_eV": -0.5}, "Fe 3d": {"electrons_per_atom": 6.8, "centre_eV": -2.14, "lower_mark_eV": -3.6, "upper_mark_eV": -0.6}, "As 4s": {"electrons_per_atom": 1.5, "centre_eV": -12.72, "lower_mark_eV": -14.9, "upper_mark_eV": -6.0}, "As 4p": {"electrons_per_atom": 3.6, "centre_eV": -5.33, "lower_mark_eV": -8.7, "upper_mark_eV": -2.3}}, "states_at_the_fermi_level_per_eV_per_atom": 0.62, "mean_states_per_eV_per_atom_in_ranges_from_the_fermi_level": {"−1.5 to 0 eV": 0.94, "−0.3 to 0 eV": 0.75, "0 to 0.3 eV": 0.57, "0 to 1.5 eV": 0.6}, "shares_at_the_fermi_level_percent": {"Ta 5d": 69, "Fe 3d": 22, "As 4p": 1, "As 4s": 1, "the rest": 7}, "states_at_the_fermi_level_per_eV_per_atom_of_its_element": {"Ta 5d": 0.64, "Fe 3d": 0.83, "As 4s": 0.02, "As 4p": 0.043}}, "structure": {"cell": {"a": 6.152, "c": 5.155}, "sites": [["Ta", "8m", 0.1471, 0.3254, 0], ["Fe", "2a", 0, 0, 0.25], ["As", "2c", 0.5, 0.5, 0.25]], "relaxed_in": "r²SCAN", "starting_structure": "a calculated one, made by putting other elements into a structure from the Materials Project or the Crystallography Open Database and relaxing it with the learned potential PET-OMat"}, "ground_state": {"method": "r²SCAN", "program": "our DFT code", "energy_above_hull_meV_per_atom": 79, "magnetic_order": "ferromagnetic", "kind_of_order_is_decided_in_this_method": false}, "notes_on_the_results": {"notes": ["Within 1.5 eV of the Fermi level the density of states, per eV and atom and averaged over about 0.1 eV, is highest (1.10) at −1.20 eV. Within 1.5 eV of the Fermi level it is lowest (0.33) at +1.20 eV.", "The remaining notes are on the crystal's structure and ground state.", "The magnetic order is undecided, since the lowest states are too close to rank with confidence. DFT often gives a metal weak moments that the real one lacks, so this one's may not be real.", "The moments vanish in a run with spin–orbit coupling, so the magnetic order that is given may exist only without it."]}, "run_times": {"this_property": ["Our DFT code, r²SCAN single point with density of states (12 atoms, 252 k-points, 1,573-point k-mesh for the density of states, spin-polarised): 70 s on 16 vCPUs (AMD EPYC)."]}}